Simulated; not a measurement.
{"formula": "FrAgGeF6", "space_group": "P312", "property": "spin–orbit splittings at the band edges", "method": {"name": "r²SCAN with spin–orbit coupling", "program": "dft", "known_error": "In our tests on 11 semiconductors with no atom heavier than tellurium, r²SCAN's split-off energies were typically 5% under the measured ones (in Carrier and Wei, arXiv:cond-mat/0403409), while its gaps are usually too narrow, and its spin splittings have had only one test against measurement (Sakano et al., arXiv:1205.3005)."}, "notes": ["The bands, and so the gap, were made self-consistent with spin–orbit coupling, with no atom moved.", "Coordinates of k are in the reciprocal axes of the conventional cell.", "The remaining notes are on the crystal's structure and ground state.", "Nearly all the compounds of Fr from which the hull is built are copies of like elements' compounds, so a missing competing phase is likelier than usual.", "r²SCAN puts Cu's and Ag's filled d levels too high, so such a compound's gap is typically 1 to 2 eV too narrow, and can close.", "With spin–orbit coupling a gap in r²SCAN is usually too narrow, so it needn't be nearer the real one than the gap without."], "values": {"r²SCAN_gap_without_the_coupling_eV": 3.49, "r²SCAN_gap_with_the_coupling_eV": 3.36, "valence_top_at": "near k = (0, 0, 0.23)", "conduction_bottom_at": "Γ", "valence_spin_splitting_meV": 5, "conduction_spin_splitting_meV": 0, "conduction_spin_splitting_coefficient_α_eV_Å": "under 0.05"}, "structure": {"cell": {"a": 5.91, "c": 6.176}, "sites": [["Fr", "1a", 0, 0, 0], ["Ag", "1d", "1/3", "2/3", 0.5], ["Ge", "1f", "2/3", "1/3", 0.5], ["F", "6l", 0.4207, 0.0795, 0.6687]], "relaxed_in": "r²SCAN", "starting_structure": "a guess, made by putting other elements into another crystal's structure, with its cell estimated from like compounds, by learned potentials and a fit to DFT's volumes"}, "ground_state": {"method": "r²SCAN", "program": "dft", "energy_above_hull_meV_per_atom": 23, "magnetic_order": "none"}, "notes_on_the_results": {"notes": ["Without the coupling, neither edge is a threefold level that lies clear of the other bands, so no split-off energy is given.", "Spins at the valence edge: the band's two branches lie 4.5 meV apart. The edge is a valley away from the k-points at which time reversal makes them meet, so it has no linear coefficient.", "Spins at the conduction edge: the band's two branches lie within 1 meV of each other. Near Γ they have no splitting that is linear in k, or one with a coefficient under 0.05 eV Å."]}, "run_times": {"this_property": ["r²SCAN+SOC single point with band energies (9 atoms, 4×4×4 k-mesh, with a search for the band edges over many further k-points): 56 s on 16 vCPUs (AMD EPYC)."]}}